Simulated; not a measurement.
{"film": "amorphous In–Ga–Zn oxide (In:Ga:Zn = 1:3:6)", "defect": "an oxygen vacancy", "method": "Plane-wave PAW DFT in VASP 6.6.1, with the potentials In_d, Ga_d_GW, Zn, O and H, at 450 eV, in a periodic amorphous cell of about 72 metal atoms, made self-consistent at the one k-point (¼, ¼, ¼). Each run begins with a rough one in PBEsol, which in a charged cell gives a BRMIX warning, as it starts from neutral atoms. Every run is a single point at a structure that r²SCAN relaxed in our DFT code, in a cell that a learned potential had quenched. A defect's structure is a minimum from a search about one site. It needn't be the lowest there, nor its charge the stable one. The cell has one defect for about 100 O, and a uniform background cancels any charge. Its O are matched to the perfect film's by the least movement, which also names any vacant site, and a distance from the defect is from the nearest of that site and its H. r²SCAN and LAK are meta-GGAs, and HSE06 is a screened hybrid. A shift is a core electron's binding energy, as XPS sees it, less its element's mean in the perfect cell. An initial-state shift has no hole, and is that of the depth of r²SCAN's 1s level, for the metals too. A shift with the hole comes from the cost in total energy of taking an electron from one atom's O 1s, In 3d, Ga 2p or Zn 2p shell and out of the cell, while the valence electrons relax, without spin, and the atoms and the other core electrons are held. That cost less the 1s level's depth is set against its mean over eight O, or two atoms of that metal, drawn at random from the perfect cell, and the difference is added to the initial-state shift. A defect's cell is aligned with the perfect one on the levels of the half of the atoms that lie furthest from the defect. The atoms described are any hydroxyl's O, the nearest metal to any H on metal and, where electrons are trapped, the nearby metal or pair of metals whose spheres gain most s electrons in r²SCAN. Beside an H, those must also match the metals that hold the electrons in our DFT code. If that leaves no O or no metal, the most changed one is added, which is that within 4 Å whose 1s level the defect moves most, up or down. In, Ga and Zn count as bonded to O within 2.65, 2.35 and 2.5 Å, and to H within 2.45, 2.2 and 2.25, and H to O within 1.3.", "film's_making": "The film is modelled by 8 cubic, periodic and stoichiometric cells of 154 atoms, with no surface and no hydrogen of their own. A learned potential cooled each from a melt, at 10 K/ps from 1,900 to 700 K, at no pressure. r²SCAN relaxed the cells to zero pressure, though a cube keeps a shear stress of about 1 GPa, and aged them: it put a vacancy (neutral, and +2) or a proton at each O, or a hydride beside each metal atom, relaxed, undid that and relaxed again, and kept any form that was over 0.04 eV lower with no O–O or metal–metal bond. A wider search can still find lower ones. A sputtered or ALD film isn't made so, and its structure may differ.", "known_errors": "An initial-state shift can have the wrong sign beside a defect: in our first 450 or so defects, r²SCAN's hole added 0.4 to 1.0 eV at a hydroxyl, and took 0.3 to 1.0 eV from a metal with trapped electrons, 0.2 ± 0.1 from a hydride's metal and 0.1 ± 0.2 from an O beside a vacancy. Beside a charged defect that was alone, with no free carriers, the shifts would be roughly 0.2 eV higher for each positive charge and lower for each negative one, which can be 100% of them, and that isn't added. The few drawn atoms leave the zero of the shifts with a hole unsure by about 0.04 eV, or 8% of a shift of 0.5 eV. In five defects' cells, a cutoff of 600 eV or four k-points moved r²SCAN's shifts by at most 0.01 eV, or 2% of their mean size. Between gases, such shifts were within about 5% of those of PySCF with all electrons, though each metal had only two or three gases. No larger cell was tried, and no second code has repeated a film.", "lab_check": "Against hydroxyls' measured O 1s shifts in eight crystalline hydroxides and oxyhydroxides, r²SCAN's were 14% (0.16 eV) off on average, mostly too small, which passes our bar of 25%. LAK's and HSE06's were 12% off. In amorphous InGaZnO₄, ZnGa₂O₄ and ZnAl₂O₄, seven separations of O 1s from a metal's line, less the same in that metal's own oxide, were 92% (0.23 eV) off in r²SCAN, which misses that bar, though the sources themselves scatter by 0.1 to 0.3 eV. The shifts of metal–metal bonds in GaSe and InSe had the right sign and were 33% too small, but are too few for a test. No shift at a vacancy or a hydride was checked.", "series": "XPS shifts: oxygen vacancies in amorphous In–Ga–Zn oxide (In:Ga:Zn = 1:3:6)", "cell": {"name": "cell 5, site 132", "atoms_with_no_defect": "In7 Ga21 Zn42 O84", "side_Å": 12.36, "film's_density_g/cm³": 5.44}, "charge": "+2", "metals_about_the_vacant_site_in_the_perfect_film": "InGaZn2", "atoms_within_4_Å_of_the_defect_or_described_below,_by_their_numbers_in_this_cell,_xyz_in_Å": "the vacant site: 0.00 0.00 0.00; O 76: -1.14 1.11 1.31; Ga 26: -0.46 -0.42 2.08; Zn 62: -1.22 -1.70 -0.72; Zn 50: -0.21 1.22 -1.90; O 121: -0.70 -0.64 -2.25; O 109: -0.97 -1.92 1.24; In 6: 2.19 0.99 0.69; O 82: 1.46 -0.60 1.96; O 150: 1.85 1.10 -1.34; Zn 54: -2.78 0.77 0.10; O 152: -2.02 1.67 -1.38; O 105: -3.09 -1.16 -0.40; Ga 12: -0.51 2.70 2.03; O 98: 1.30 2.53 1.90; O 116: 3.16 -1.30 -0.43; Zn 48: 2.50 -2.15 1.14; Zn 55: 0.43 -1.36 -3.55; O 101: -0.91 -3.61 -1.09; O 148: -0.59 -0.36 3.90", "atoms": [{"line": "O 1s of atom 82", "is": "the most changed O within 4 Å", "neighbours_(and_how_many_O_each_metal_has)": "Ga at 1.94 Å (4 O), Zn at 2.00 Å (5 O), Zn at 2.03 Å (4 O), In at 2.17 Å (5 O)", "from_the_defect_Å": 2.52, "in_the_perfect_film": "Zn at 1.92 Å (4 O), Zn at 1.97 Å (4 O), Ga at 2.03 Å (5 O), In at 2.23 Å (6 O)", "moved_from_there_Å": 0.26, "initial-state_shift_in_r²SCAN_eV": 0.94, "of_which_the_change_from_the_perfect_film_eV": 0.74, "shift_with_the_hole_eV": {"r²SCAN": 0.87, "LAK": 0.88, "HSE06": 0.91}}, {"line": "In 3d of atom 6", "is": "the most changed metal within 4 Å", "neighbours": "O at 2.06, 2.07, 2.15, 2.17 and 2.62 Å; nearest metal Ga at 2.93 Å", "from_the_defect_Å": 2.51, "in_the_perfect_film": "O at 2.09, 2.12, 2.16, 2.23, 2.25 and 2.53 Å; nearest metal Ga at 3.01 Å", "moved_from_there_Å": 0.4, "initial-state_shift_in_r²SCAN_eV": 0.72, "of_which_the_change_from_the_perfect_film_eV": 0.55, "shift_with_the_hole_eV": {"r²SCAN": 0.66, "LAK": 0.69, "HSE06": 0.69}}], "other_atoms_within_4_Å": {"columns": "the atom (and its neighbours), its distance from the defect in Å, its initial-state shift in r²SCAN, and the change in that from the perfect film, in eV", "rows": ["O 76 (Ga2Zn) 2.06 0.63 0.62", "Ga 26 (4 O, was 5 O) 2.17 0.10 0.16", "Zn 62 (4 O) 2.21 -0.10 -0.07", "Zn 50 (4 O, was 5 O) 2.27 0.00 0.49", "O 121 (Zn3, was InZn2) 2.44 -0.11 0.05", "O 109 (GaZn2, was GaZn3) 2.49 0.08 0.30", "O 150 (In2Zn2) 2.53 0.36 0.72", "Zn 54 (4 O) 2.89 -0.17 0.34", "O 152 (GaZn2) 2.96 -0.53 0.29", "O 105 (Zn4) 3.33 -0.13 0.18", "Ga 12 (4 O) 3.42 0.29 0.19", "O 98 (InGa2) 3.42 0.42 0.20", "O 116 (GaZn2, was InGaZn2) 3.44 -0.06 0.09", "Zn 48 (4 O) 3.48 0.39 0.23", "Zn 55 (3 O) 3.82 0.26 -0.03", "O 101 (Zn4) 3.88 0.21 -0.32", "O 148 (GaZn3) 3.96 0.19 0.31"]}, "initial-state_shifts_in_r²SCAN_of_the_cell's_83_O": {"mean_change_from_the_perfect_film_of_the_11_within_4_Å_eV": 0.29, "greatest_eV": {"here": 1.04, "at_the_same_sites_in_the_perfect_film": 1.12}, "number_over_+0.8_eV": {"here": 4, "at_the_same_sites_in_the_perfect_film": 2}}, "rough_addition_to_the_shifts_beside_the_defect_if_it_were_alone,_with_no_background_or_free_carriers,_as_a_point_charge_in_the_film's_calculated_static_permittivity_eV": 0.46, "mean_seconds_for_one_hole_on_16_vCPUs,_with_the_last_two_starting_from_r²SCAN's_orbitals": {"the start in PBEsol": 158, "r²SCAN": 207, "LAK": 244, "HSE06": 1894}, "run_times": ["r²SCAN ground state, with core levels and field gradients, in VASP, 2 runs (153 to 154 atoms): 441 to 549 s each on 16 vCPUs (AMD EPYC, Intel Xeon).", "single points with a core hole in r²SCAN, then LAK, then HSE06, in VASP, 2 runs (153 atoms): 2,315 to 2,693 s each on 16 vCPUs (Intel Xeon).", "LAK ground state, with core levels and field gradients, in VASP (153 atoms): 463 s on 16 vCPUs (Intel Xeon).", "HSE06 ground state, with core levels and field gradients, in VASP (153 atoms): 2,427 s on 16 vCPUs (AMD EPYC)."]}